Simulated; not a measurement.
{"material": "P6/mmm YGa₂(10-11) on P4/mmm MnAl(201)", "family": "joints between two conductors", "design": {"substrate": "MnAl", "film": "YGa2", "fit": 1}, "method": "One abrupt interface between two stoichiometric slabs in vacuum, at 0 K, with the film strained to the substrate. Indices are on the axes of each space group's standard setting. Each crystal was relaxed beforehand in r²SCAN+rVV10 in VASP. The learned potential PET-MAD ranked its faces and endings, and with D3 chose the arrangement, and but for magnetic metals and some other magnets set the film's thinning and inner displacements and each slab's far face, which DFT holds as they are. r²SCAN+rVV10 in our DFT code (PAW, 480 eV, dipole correction) relaxed up to 6 Å on each side of the interface, and the same atoms of each slab alone, for up to three pairs of endings. The values are those of the pair with the highest work of separation less the cost of its two cuts, which is the potential's less what the bare slabs gain in DFT.", "check_against_measurements": {"summary": "The works were compared with published values for 30 pairs. The 6 pairs of solid elements, whose values rest on estimated surface energies, were 0.27 J/m² off (root mean square), but the 24 of a metal on a carbide, nitride or boride, mostly measured as liquid drops and then raised by 28% (the median by which the solid metals' calculated surface energies exceed their liquids' measured surface tensions), were 1.3 J/m² too high on average, and their differences hardly beat predicting none (1.15 against 1.26 J/m²). The work functions of 41 faces, nearly all of elements, were 0.31 eV off, and 0.11 eV too low on average. Works between other compounds, and the distance, are unchecked. About a fifth of the library was added after this comparison: most of its magnets, ordered alloys and semimetals, every crystal of over 24 atoms, and those with Pr, Nd or a noble gas.", "properties": {"work of separation": {"bar": "missed, with an error in a change of 1.18 J/m², against a bar of 0.45 and 1.44 for predicting no change", "least_change_taken_as_resolved": "1.45 J/m²"}, "contact potential": {"bar": "missed, with an error in a change of 0.41 eV, against a bar of 0.30 and 0.82 for predicting no change", "least_change_taken_as_resolved": "0.45 eV"}}}, "warnings": ["r²SCAN often makes a magnetic metal's moments too large, as it may MnAl's.", "Nothing tests how far the two crystals would react in time, or whether this interface could be grown. Other faces, endings or oxygen contents can give very different values."], "substrate": {"formula": "MnAl", "space_group": "P4/mmm", "lattice_lengths_A": [2.79, 2.79, 3.52], "face": "(201)", "cells_in_the_ending": 1, "outer_planes_before_relaxing": "Mn, Al at 0.6 Å, Mn at 1.3 Å, Al at 1.9 Å", "on_the_relaxed_bare_face": "each element's outermost atom lies at a depth of 0.0 Å for Mn and 0.5 Å for Al", "bare_work_function_eV": 4.24}, "film": {"formula": "YGa2", "space_group": "P6/mmm", "lattice_lengths_A": [4.164, 4.164, 4.111], "face": "(10-11)", "cells_in_the_ending": 1, "outer_planes_before_relaxing": "Ga, Y at 0.5 Å, Ga at 0.9 Å, Ga at 2.7 Å", "on_the_relaxed_bare_face": "each element's outermost atom lies at a depth of 0.0 Å for Ga and 0.5 Å for Y", "note": "The lattice lengths are the unstrained crystal's, and the bare levels the strained film's.", "bare_work_function_eV": 4.14}, "fit": "2 cells of YGa₂(10-11) on 2 of MnAl(201), with [11-2-3] along [010], in 42.3 Å² and 66 atoms; the film is strained by −2.7% and −4.7% in the plane and +2.9% along its normal", "values": {"work_of_separation_J_per_m2": 2.31, "shortest_distance_across_A": 2.5, "contact_potential_eV": -0.11}, "standard_errors": {}, "definitions": {"work_of_separation_J_per_m2": "The energy to part the interface into two relaxed slabs, with the film still strained.", "shortest_distance_across_A": "The shortest distance between an atom of the substrate and one of the film.", "contact_potential_eV": "The film's work function less the substrate's, on the bare faces that join."}, "search": ["the learned potential PET-MAD, with D3's dispersion, relaxed 32 placings of 2 pairs of endings, and has a work of separation of 3.29 J/m² for this one", "MnAl ends, before relaxing and in one cell of its face, in Mn, Al at 0.6 Å, Mn at 1.3 Å, Al at 1.9 Å", "YGa₂ ends, before relaxing and in one cell of its face, in Ga, Y at 0.5 Å, Ga at 0.9 Å, Ga at 2.7 Å", "MnAl's (201) is (221) on the fcc-like axes that are often used for it", "the potential has no spin, and was given Cr in place of Mn", "in the search, magnetic MnAl kept its bulk's structure throughout"], "other_endings": ["in the same DFT with MnAl ending in Al, Mn at 0.6 Å, Al at 1.3 Å, Mn at 1.9 Å, which ranks 0.13 J/m² behind: contact potential −0.26 eV and work of separation 2.19 J/m², with a bare work function of 4.40 eV for MnAl and Ga–Mn nearest across (its joined cell's furthest atom, of Ga, moved 0.34 Å)"], "bonding": "shortest distance across 2.50 Å (Ga–Mn, the film's atom first); contacts within 1.17 times their covalent radii and 0.7 Å of both atoms' shortest: Ga–Mn 16.6 per nm² at 2.50–2.87 Å, Ga–Al 2.4 per nm² at 2.63 Å, Y–Mn 4.7 per nm² at 2.88–2.97 Å, Y–Al 4.7 per nm² at 3.06–3.20 Å", "magnetism": ["bulk MnAl is antiferromagnetic, with 3.1 µB on Mn, which came lowest from 6 collinear starts in VASP's r²SCAN before it was relaxed, by 30 meV for each magnetic atom; longer and non-collinear orders weren't tried, and the real crystal's may differ", "in our DFT code's spheres, which differ from VASP's, its magnetic atoms nearest the interface have 3.2 to 3.6 µB on Mn, against 3.8 to 3.9 µB on Mn at the bare face; inside the slab they have 3.2 µB on Mn", "MnAl's cells are counted as magnetic ones, and its slab's moments needn't cancel", "with spins started as in the bulk, the joined cell has 7.6 µB, and its parts 8.1"], "moments_of_the_structures_atoms_bohr_magnetons": [-0.02, 3.64, -0.03, -3.25, -0.01, 3.15, -0.0, -3.12, -0.0, 3.16, -0.0, -3.05, 0.0, 3.12, 0.01, -3.62, -0.02, 3.44, -0.02, 3.63, -0.03, -3.25, -0.01, 3.15, -0.0, -3.12, -0.0, 3.18, 0.0, -3.06, -0.0, 3.14, 0.0, -3.36, -0.01, 3.25, 0.0, 0.0, 0.0, -0.0, 0.0, 0.0, 0.0, -0.0, -0.0, 0.0, -0.0, 0.01, -0.0, 0.06, 0.02, -0.0, 0.0, 0.0, -0.0, -0.0, -0.0, 0.0, 0.01, -0.0, 0.0, -0.0, 0.0, 0.0, 0.0, 0.01], "structure": {"cell_A": [[-5.581, 0.0, 0.0], [-2.79, -7.573, 0.0], [0.0, 0.0, 38.4]], "symbols": "Al Mn Al Mn Al Mn Al Mn Al Mn Al Mn Al Mn Al Mn Al Mn Al Mn Al Mn Al Mn Al Mn Al Mn Al Mn Al Mn Al Mn Al Mn Ga Y Ga Ga Y Ga Ga Y Ga Ga Y Ga Ga Y Ga Ga Y Ga Ga Y Ga Ga Y Ga Ga Y Ga Ga Y Ga", "substrate_atoms": 36, "positions_from_the_learned_potential_A": [[-4.19, -6.26, 6.96], [-5.58, -4.11, 7.61], [-4.19, -1.96, 8.26], [-5.58, -7.38, 8.91], [-4.19, -5.23, 9.56], [-5.58, -3.08, 10.21], [-4.19, -0.93, 10.86], [-5.58, -6.36, 11.5], [-4.19, -4.21, 12.15], [-5.58, -2.06, 12.8], [-4.19, -7.48, 13.45], [-5.58, -5.33, 14.1], [-4.19, -3.18, 14.75], [-5.58, -1.03, 15.4], [-4.19, -6.45, 16.04], [-5.58, -4.3, 16.69], [-4.19, -2.15, 17.34], [-2.79, 0.0, 17.99], [-6.98, -6.26, 6.96], [-2.79, -4.11, 7.61], [-1.4, -1.96, 8.26], [-2.79, -7.38, 8.91], [-6.98, -5.23, 9.56], [-2.79, -3.08, 10.21], [-1.4, -0.93, 10.86], [-2.79, -6.36, 11.5], [-6.98, -4.21, 12.15], [-2.79, -2.06, 12.8], [-6.98, -7.48, 13.45], [-2.79, -5.33, 14.1], [-1.4, -3.18, 14.75], [-2.79, -1.03, 15.4], [-6.98, -6.45, 16.04], [-2.79, -4.3, 16.69], [-1.4, -2.15, 17.34], [0.0, 0.0, 17.99], [-2.64, -6.88, 31.44], [-5.67, -5.7, 30.97], [-2.89, -4.62, 30.57], [-3.06, -0.22, 28.79], [-3.06, -6.71, 28.2], [-5.78, -5.66, 27.7], [-7.36, -5.04, 26.02], [-3.11, -0.2, 25.47], [-3.05, -6.72, 24.93], [-4.64, -6.1, 23.26], [-7.39, -5.09, 22.73], [-3.02, -0.18, 22.02], [-7.3, -7.13, 20.22], [-3.46, -2.4, 20.09], [-7.07, -5.25, 18.55], [-1.25, -3.09, 31.44], [-4.27, -1.91, 30.97], [-1.5, -0.84, 30.57], [-4.46, -4.0, 28.79], [-1.66, -2.93, 28.2], [-4.39, -1.87, 27.7], [-5.96, -1.26, 26.02], [-4.51, -3.99, 25.47], [-1.66, -2.93, 24.93], [-3.22, -2.29, 23.24], [-5.91, -1.24, 22.76], [-4.64, -3.97, 22.22], [-6.33, -3.52, 20.42], [-4.34, -5.71, 19.76], [-1.01, -1.08, 19.84]], "relaxed_positions_A": [[-4.19, -6.26, 6.96], [-5.58, -4.11, 7.61], [-4.19, -1.96, 8.26], [-5.58, -7.38, 8.91], [-4.19, -5.23, 9.56], [-5.58, -3.08, 10.21], [-4.19, -0.93, 10.86], [-5.58, -6.36, 11.5], [-4.19, -4.21, 12.15], [-5.57, -2.09, 12.84], [-4.18, -7.47, 13.44], [-5.57, -5.32, 14.08], [-4.18, -3.24, 14.84], [-5.56, -1.02, 15.36], [-4.18, -6.43, 16.01], [-5.54, -4.39, 17.04], [-4.19, -2.14, 17.32], [-2.8, -0.0, 17.92], [-6.98, -6.26, 6.96], [-2.79, -4.11, 7.61], [-1.4, -1.96, 8.26], [-2.79, -7.38, 8.91], [-6.98, -5.23, 9.56], [-2.79, -3.08, 10.21], [-1.4, -0.93, 10.86], [-2.79, -6.36, 11.5], [-6.98, -4.21, 12.15], [-2.79, -2.08, 12.83], [-6.97, -7.47, 13.43], [-2.78, -5.32, 14.09], [-1.38, -3.24, 14.83], [-2.78, -1.01, 15.36], [-6.94, -6.41, 15.97], [-2.78, -4.37, 16.9], [-1.4, -2.13, 17.31], [0.07, 0.07, 17.83], [-2.31, -7.26, 31.47], [-5.33, -6.08, 31.01], [-2.56, -5.01, 30.61], [-2.73, -0.6, 28.83], [-2.73, -7.1, 28.23], [-5.45, -6.04, 27.73], [-7.02, -5.43, 26.05], [-2.78, -0.59, 25.51], [-2.72, -7.1, 24.97], [-4.26, -6.51, 23.25], [-7.06, -5.43, 22.72], [-2.84, -0.56, 22.18], [-6.99, -7.52, 20.25], [-2.95, -2.81, 20.03], [-7.12, -5.38, 18.94], [-0.92, -3.48, 31.47], [-3.94, -2.3, 31.01], [-1.16, -1.22, 30.61], [-4.13, -4.39, 28.83], [-1.33, -3.31, 28.23], [-4.06, -2.26, 27.73], [-5.63, -1.64, 26.05], [-4.18, -4.37, 25.51], [-1.33, -3.32, 24.97], [-2.85, -2.7, 23.23], [-5.63, -1.63, 22.7], [-4.31, -4.32, 22.28], [-5.76, -3.86, 20.37], [-4.2, -6.34, 20.13], [-0.39, -1.56, 19.67]], "largest_force_eV_per_A": 0.055}, "notes_on_the_results": {"warnings": ["The MnAl that is made as a ferromagnet has extra Mn (Fang et al., Sci. Rep. 8, 2525), which this crystal lacks."]}, "run_times": ["structure search with the learned potential PET-MAD and D3 (66 atoms): 85 s on 16 vCPUs (AMD EPYC).", "r²SCAN+rVV10 relaxation of a slab in our DFT code, 6 runs (30 to 66 atoms): 53 to 1,111 s each on 16 vCPUs (Intel Xeon).", "r²SCAN+rVV10 single point of a slab in our DFT code, 5 runs (30 to 66 atoms): 58 to 326 s each on 16 vCPUs (Intel Xeon)."]}